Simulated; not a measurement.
{"formula": "BiCoO3", "space_group": "P4mm", "property": "altermagnetism and spin splitting", "method": {"name": "r²SCAN+U (U = 2.3 eV on Co)", "program": "dft", "known_error": "Its classing of a given order agreed with a second analysis for all 137 antiferromagnets in our tests, so it is as sure as the calculated order and structure."}, "notes": ["In the calculated order, spins are opposed in all of the Co–Co pairs at 3.72 Å and in none at 4.76 Å. The real crystal's pattern can be another.", "The values leave out spin–orbit coupling.", "The remaining notes are on the crystal's structure and ground state.", "In our tests on oxides, the gap in r²SCAN with a U missed measured ones by 0.5 eV on average, and was about as often too wide as too narrow.", "With spin–orbit coupling a gap in r²SCAN+U is usually too narrow, so it needn't be nearer the real one than the gap without.", "r²SCAN+U can choose the wrong magnetic order, or give one to a crystal that really has none."], "values": {"is_altermagnet": false, "largest_spin_moment_within_a_sphere_μB": 2.72}, "measured": ["Measured: ordered moment 2.93 μB (tetragonal, for Co, 300 K).", "Measured: ordered moment 3.24 μB (tetragonal, for Co)."], "structure": {"cell": {"a": 3.723, "c": 4.76}, "sites": [["Bi", "1a", 0, 0, 0], ["Co", "1b", 0.5, 0.5, 0.4265], ["O", "1b", 0.5, 0.5, 0.7932], ["O", "2c", 0.5, 0, 0.2711]], "relaxed_in": "r²SCAN+U (U = 2.3 eV on Co)", "starting_structure": "a calculated one from the Alexandria database"}, "ground_state": {"method": "r²SCAN+U", "program": "dft", "energy_above_hull_meV_per_atom": 42, "magnetic_order": "antiferromagnetic"}, "notes_on_the_results": {"notes": ["It isn't an altermagnet, since a translation takes one spin's atoms to the other's, which makes the two spins' bands the same at every k-point. None of the orders that were searched is one."]}}